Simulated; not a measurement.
{"formula": "NaSr2RuO6", "space_group": "P2_1/c", "property": "magnetic ground state among collinear orders", "method": {"name": "r²SCAN", "program": "dft", "known_error": "On oxides and halides that come out as metals without a U in our tests, it told rightly whether a magnet has a net moment or is an antiferromagnet in 25 of 44, and gave moments to 32 of 38 that have no magnetic order. Its competing phases and elements may have used any of our builds. Put on one zero, their energies agreed within 0.13 meV per atom in nine of ten, but about one magnetic run in fifty ended in another state."}, "notes": ["The moments are spins alone, and a site's is that within a sphere whose radius is about 0.4 of its atom's shortest bond. That holds only a third to three quarters of a 4d or 5d ion's spin.", "A label such as O1 counts that element's sites, in the structure's order.", "The polarisation is averaged over about 0.1 eV.", "Without a U, r²SCAN can turn an insulating oxide or halide with moments into a metal.", "r²SCAN can give a metal moments that are too large, or that the real one lacks, and can choose the wrong order."], "caution": "Some of these results are doubtful; see the notes after them.", "structure": {"cell": {"a": 5.647, "b": 5.827, "c": 9.825, "beta": 124.93}, "sites": [["Na", "2a", 0, 0, 0], ["Sr", "4e", 0.2362, 0.0535, 0.7477], ["Ru", "2d", 0.5, 0, 0.5], ["O", "4e", 0.1903, 0.1811, 0.4626], ["O", "4e", 0.2819, 0.7331, 0.4576], ["O", "4e", 0.3493, 0.0215, 0.2732]], "relaxed_in": "r²SCAN", "starting_structure": "a calculated one from the Alexandria database"}, "values": {"magnetic_order": "ferromagnetic", "kind_of_order_is_decided_in_this_method": true, "net_moment_μB_per_formula_unit": 1.0, "magnetisation_T": 0.088, "site_moments_μB": {"Ru": 0.54, "O1": 0.04, "O3": 0.06}, "spin_polarisation_at_fermi_level_percent": 100, "whole_band_gap_of_the_insulating_spin_eV": 1.1, "list_of_orders": [{"order": "parallel spins", "energy_meV_per_magnetic_atom": 0}, {"order": "spins opposed in none of the Ru–Ru pairs at 5.65 Å, half at 5.72 Å and none at 5.83 Å", "energy_meV_per_magnetic_atom": 10.5}, {"order": "spins opposed in half of the Ru–Ru pairs at 5.65 Å, 1/4 at 5.72 Å and half at 5.83 Å", "energy_meV_per_magnetic_atom": 11.4}, {"order": "spins opposed in all of the Ru–Ru pairs at 5.65 Å, half at 5.72 Å and none at 5.83 Å", "energy_meV_per_magnetic_atom": 13.1}]}, "ground_state": {"method": "r²SCAN", "program": "dft", "energy_above_hull_meV_per_atom": 29}, "notes_on_the_results": {"notes": ["By their coarse meshes of k-points, the list's energies can be several meV off.", "This is the lowest state found from ten collinear starts. The list's distances and energies, per Ru, are from rougher runs with fewer k-points, on the structure relaxed from parallel spins. With the two compared states relaxed and with the full k-points, the best other state of short period (spins opposed in all of the pairs at 5.65 Å, half at 5.72 Å and none at 5.83 Å) lies 10.3 meV per Ru higher. An order that turns over less often, as with two layers up and two down, or unevenly, as with one spin in four, lies closer to parallel spins, at +8.9 meV per Ru with the full k-points, but isn't counted as the best other state. The list leaves out further states, from +13.8 up.", "It is a half-metal, with its gap in the minority spin.", "The ground state leaves out spin–orbit coupling, which is strong on Ru, and can change or remove the moments, and with them the order and any gap."]}}